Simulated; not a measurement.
{"formula": "Y6PtSn2", "space_group": "P-62m", "property": "magnetic moments under pressure", "method": {"name": "r²SCAN, from cells of slightly less and more volume with the shape and atoms relaxed, at 0 K", "program": "dft", "known_error": "In our tests of r²SCAN on three strongly magnetic metals, the net moment's fall with pressure was within 12% of the measured one in two of them, but three times too small in YFe₂, and in 29 crystals whose d ln m/d ln V was 1 or more, another meta-GGA found no magnetic order in half, and typically differed by a factor of two in the rest."}, "notes": ["The values leave out spin–orbit coupling.", "The remaining notes are on the crystal's structure and ground state.", "r²SCAN can give a metal moments that are too large, or that the real one lacks, and can choose the wrong order."], "structure": {"cell": {"a": 8.384, "c": 4.128}, "sites": [["Y", "3f", 0.4023, 0, 0], ["Y", "3g", 0.7549, 0, 0.5], ["Pt", "1a", 0, 0, 0], ["Sn", "2d", "1/3", "2/3", 0.5]], "relaxed_in": "r²SCAN", "starting_structure": "a calculated one from the Alexandria database"}, "values": {"log_moment_slope_with_log_volume": -0.12, "hydrostatic_bulk_modulus_GPa": 66.1}, "ground_state": {"method": "r²SCAN", "program": "dft", "energy_above_hull_meV_per_atom": 35, "magnetic_order": "ferromagnetic"}, "notes_on_the_results": {"notes": ["With 2% less and more volume (steps of 0.02 in ln V), and the shape and atoms relaxed, in the same magnetic order, the pressure changes by +1.38 and −1.27 GPa, which is a bulk modulus of 66.1 GPa. Each 1% of volume changes a by 0.30% and c by 0.40%.", "The integral of the spin density's size, which is 0.47 μB per atom, changes by +0.21% when squeezed and by −0.26% when stretched, so d ln m/d ln V is −0.12. The net moment changes by +0.025 and −0.026 μB per formula unit."]}, "run_times": {"this_property": ["r²SCAN relaxation in a fixed cell, 5 runs (9 atoms, 432 k-points, spin-polarised): from 19 s to 62 s (both of those: 3 steps) on 16 vCPUs, summing to 3.0 min."]}}